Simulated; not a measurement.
{"formula": "Ba8Ag2Ga", "space_group": "C2/m", "property": "magnetic ground state among collinear orders", "method": {"name": "r²SCAN", "program": "dft", "known_error": "On metals with no moment on V to Ni or in an f shell in our tests, it told rightly whether a magnet has a net moment or is an antiferromagnet in 4 of 7, gave moments to 7 of 18 that have no magnetic order, and made weak magnets' moments several times too large. Its competing phases and elements may have used any of our builds. Put on one zero, their energies agreed within 0.13 meV per atom in nine of ten, but about one magnetic run in fifty ended in another state."}, "notes": ["The moments are spins alone, and a site's is that within a sphere whose radius is about 0.4 of its atom's shortest bond.", "A label such as Ba1 counts that element's sites, in the structure's order.", "r²SCAN can give a metal moments that are too large, or that the real one lacks, and can choose the wrong order."], "caution": "Some of these results are doubtful; see the notes after them.", "values": {"magnetic_order": "ferrimagnetic", "kind_of_order_is_decided_in_this_method": true, "net_moment_μB_per_formula_unit": 0.22, "magnetisation_T": 0.005, "site_moments_μB": {"Ba1": [0.12, -0.05], "Ba2": [0.02, -0.02], "Ba3": [0.0, -0.03], "Ba4": [0.07, -0.01], "Ag": [0.05, -0.05], "Ga": [0.33, -0.29]}, "spin_polarisation_at_fermi_level_percent": -3, "list_of_orders": [{"order": "parallel spins", "energy_meV_per_magnetic_atom": 0}, {"order": "the ground state's order (spins opposed in all of the Ga–Ga pairs at 8.09 Å and none at 11.18 Å)", "energy_meV_per_magnetic_atom": 13.2}, {"order": "spins opposed in all of the Ga–Ga pairs at 8.09 Å and all at 11.18 Å", "energy_meV_per_magnetic_atom": 33}, {"order": "spins opposed in none of the Ga–Ga pairs at 8.09 Å and all at 11.18 Å", "energy_meV_per_magnetic_atom": 36}]}, "structure": {"cell": {"a": 21.416, "b": 5.887, "c": 8.167, "beta": 104.58}, "sites": [["Ba", "4i", 0.0893, 0, 0.4277], ["Ba", "4i", 0.166, 0, 0.9673], ["Ba", "4i", 0.2904, 0, 0.6658], ["Ba", "4i", 0.4621, 0, 0.1886], ["Ag", "4i", 0.3084, 0, 0.2727], ["Ga", "2a", 0, 0, 0]], "relaxed_in": "r²SCAN", "starting_structure": "a calculated one from the Alexandria database"}, "ground_state": {"method": "r²SCAN", "program": "dft", "energy_above_hull_meV_per_atom": 44}, "notes_on_the_results": {"notes": ["By their coarse meshes of k-points, the list's energies can be several meV off.", "The polarisation is averaged over about 0.1 eV, and is negative since it favours the minority spin.", "Spins are parallel out to 5.89 Å, and opposed in all of the Ga–Ga pairs at 8.17 Å and in all at 10.07 Å.", "This is the lowest state found from eight collinear starts. The list's distances and energies, per Ga, are from rougher runs with fewer k-points, on the structure relaxed from parallel spins. With the two compared states relaxed and with the full k-points, this state lies 5.2 meV per Ga below parallel spins. The list leaves out the state without moments, which lies at +136.", "In its magnetic order, a distortion shifts atoms by up to 0.02 Å, which is averaged out in the structure that is given."]}}